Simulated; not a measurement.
{"formula": "Li2C6H4O8S2·2H2O", "space_group": "P-1", "property": "effective masses", "method": {"name": "r²SCAN+rVV10 without spin–orbit coupling or phonons, as the bare bands' conductivity masses, averaged over each edge's carriers at 300 K", "program": "The DFT code and BoltzTraP2 26.3.1"}, "notes": ["A carrier's mass is the harmonic mean over directions.", "The distance to the next band is the least at one k-point, among the states within 0.1 eV of the edge.", "Values are capped at 50 mₑ. A heavier mass is only rough, and the interpolation's noise can make it far too light.", "Coordinates of k are in the reciprocal axes of the conventional cell.", "The remaining notes are on the crystal's structure and ground state.", "The gap in r²SCAN+rVV10 is typically 20 to 30% too narrow, by our tests."], "caution": "Some of these results are doubtful; see the notes after them.", "structure": {"cell": {"a": 4.686, "b": 7.057, "c": 8.341, "alpha": 92.62, "beta": 95.51, "gamma": 101.29}, "sites": [["Li", "2i", 0.1804, 0.3529, 0.4726], ["H", "2i", 0.0032, 0.0753, 0.2818], ["H", "2i", 0.2344, 0.9757, 0.6078], ["H", "2i", 0.3348, 0.8078, 0.9541], ["H", "2i", 0.3718, 0.7324, 0.6853], ["C", "2i", 0.4065, 0.6729, 0.9729], ["C", "2i", 0.4048, 0.5984, 0.1241], ["C", "2i", 0.5022, 0.5744, 0.8471], ["O", "2i", 0.11, 0.8623, 0.6471], ["O", "2i", 0.0796, 0.5903, 0.3586], ["O", "2i", 0.1892, 0.8893, 0.2162], ["O", "2i", 0.4387, 0.2068, 0.5987], ["O", "2i", 0.5074, 0.641, 0.6972], ["S", "2i", 0.298, 0.7291, 0.2853]], "relaxed_in": "r²SCAN+rVV10", "starting_structure": "a measured one from the Crystallography Open Database"}, "values": {"electron_mass_mₑ": 6.6, "electron_masses_by_direction_mₑ": {"at 3° from a": 3.2, "at 5° from the normal to the ac plane": 7.5, "normal to the ab plane": "over 50"}, "electron_mass_within_layers_mₑ": 6.2, "electron_density_of_states_mass_mₑ": 7.5, "effective_density_of_conduction_states_at_300_K_per_cm3": 5.1e+20, "conduction_bottom_at": "zone-boundary point k = (0, 0.5, 0)", "distance_to_the_next_conduction_band_eV": 1.07, "hole_mass_mₑ": 9.4, "hole_masses_by_direction_mₑ": {"at 5° from [10−1]": 4.4, "at 26° from the normal to the bc plane": 12, "normal to the ac plane": "over 50"}, "hole_mass_within_layers_mₑ": 6.3, "hole_density_of_states_mass_mₑ": 12, "effective_density_of_valence_states_at_300_K_per_cm3": 1e+21, "valence_top_at": "zone-boundary point k = (0, 0, 0.5)", "distance_to_the_next_valence_band_eV": 1.08}, "ground_state": {"method": "r²SCAN+rVV10", "program": "dft", "energy_above_hull_meV_per_atom": 126, "magnetic_order": "none"}, "notes_on_the_results": {"notes": ["The conduction band comes within 0.02 eV of its bottom at the zone-boundary point k = (0, 0.5, −0.5) too.", "Electrons, whose edge lies at the zone-boundary point k = (0, 0.5, 0): 3.24 mₑ at 3° from a, 7.52 at 5° from the normal to the ac plane and 65 normal to the ab plane, with a harmonic mean of 6.56. Within the layers the mass runs from 3.25 mₑ along a to 62 at 4° from the normal to the ab plane, with a harmonic mean of 6.17, or 6.10 with the heavier counted as 50. Their band comes within 0.02 eV of that edge at the zone-boundary point k = (0, 0.5, −0.5), where the gap counts as direct. Their density-of-states mass, with all bands and valleys, is 7.47 mₑ. At the edge's own wavevector, the next band lies 1.14 eV higher. Among the states within 0.1 eV of the edge, that vertical distance falls to about 1.07 eV.", "The valence band comes within 0.02 eV of its top at the zone-boundary point k = (0, 0.5, −0.5) too.", "Holes, whose edge lies at the zone-boundary point k = (0, 0, 0.5): 4.36 mₑ at 5° from [10−1], 11.6 at 26° from the normal to the bc plane and 600 normal to the ac plane, with a harmonic mean of 9.45. Within the layers the mass runs from 4.36 mₑ at 5° from [10−1] to 11.6 at 26° from the normal to the bc plane, with a harmonic mean of 6.33. Their band comes within 0.02 eV of that edge at the zone-boundary point k = (0, 0.5, −0.5), where the gap counts as direct. Their density-of-states mass, with all bands and valleys, is 11.7 mₑ. At the edge's own wavevector, the next band lies 1.46 eV lower. Among the states within 0.1 eV of the edge, that vertical distance falls to about 1.08 eV."], "on_the_method": {"known_error": "We have no test on bands as narrow as its electrons' and holes', whose masses depend strongly on the functional, and whose real carriers often hop as small polarons."}}, "run_times": {"this_property": ["r²SCAN+rVV10 single point with band energies, 5 runs (28 atoms, 40 k-points): from 7 s (bands at 1 k-point) to 17 s (bands at 320 k-points) on 16 vCPUs (AMD EPYC), summing to 69 s.", "BoltzTraP2, band interpolation and Boltzmann transport (28 atoms, 2 bands, 377 irreducible k-points): 3 s on 4 vCPUs (AMD EPYC).", "Together these used 19 vCPU-minutes."]}}